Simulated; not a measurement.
{"formula": "WMo2Te4Se2", "space_group": "P3m1", "property": "large polarons", "method": {"name": "r²SCAN+rVV10, by Fröhlich's model and Feynman's solution of it, from the band masses, the Born charges and the vibrations at Γ, with the response to a field in r²SCAN", "program": "dft", "known_error": "In our tests on six simple semiconductors and halides, the electrons' coupling lay within 20% of the value that follows from measurements in five (listed by Devreese, arXiv:cond-mat/0004497) and was half of it in CuCl (whose measured phonon we took from memory), and holes, edges of d or f bands and compounds of Pb, Bi or Po weren't tested."}, "notes": ["Spin–orbit coupling is left out. Where an edge is made of the levels of W or Te or Se, other than s levels, it can change that carrier's mass severalfold, and the other values change with the mass.", "Masses are in electron masses, at the polar phonons' energy from each band edge, and α is the Fröhlich coupling. The model leaves out short-range forces, which can trap a carrier whatever its α.", "The remaining notes are on the crystal's structure and ground state.", "Without spin–orbit coupling, a narrow gap in r²SCAN+rVV10 of a compound of Sb, Te, Hg or Tl can be too wide as well as too narrow."], "caution": "Some of these results are doubtful; see the notes after them.", "values": {"electron_frohlich_coupling": null, "electron_polaron_binding_meV": null, "electron_polaron_mass_m_e": null, "hole_frohlich_coupling": 0.091, "hole_polaron_binding_meV": 2.8, "hole_polaron_mass_m_e": 1.2, "mean_longitudinal_polar_phonon_meV": 31}, "structure": {"cell": {"a": 3.451, "c": 21.477}, "sites": [["W", "1a", 0, 0, 0], ["Mo", "1a", 0, 0, 0.348], ["Mo", "1b", "1/3", "2/3", 0.6826], ["Te", "1a", 0, 0, 0.5974], ["Te", "1a", 0, 0, 0.7677], ["Te", "1b", "1/3", "2/3", 0.2629], ["Te", "1b", "1/3", "2/3", 0.4332], ["Se", "1b", "1/3", "2/3", 0.0752], ["Se", "1b", "1/3", "2/3", 0.9248]], "relaxed_in": "r²SCAN+rVV10", "starting_structure": "a calculated one from the Alexandria database"}, "ground_state": {"method": "r²SCAN+rVV10", "program": "dft", "energy_above_hull_meV_per_atom": 42, "magnetic_order": "none"}, "notes_on_the_results": {"notes": ["ε∞ is 13.68 and ε₀ is 14.5, and 1/ε∞ − 1/ε₀, as a mean over directions, is 0.00379. The longitudinal polar modes that screen most lie at about 31 meV.", "Electrons, at K: by our interpolation, one of their bands is flat, or curves the other way, in some direction, so no mass is given, and the model isn't applied.", "Holes, at H: the conductivity mass is 1.2, and α uses ⟨√m⟩² = 1.4. Summed over the polar modes, α is 0.09, and with a mean phonon of 31 meV the length √(ħ/2mω) is 9.4 Å. The polaron is bound by 2.8 meV, and its mass is 1.2. With the band's anisotropy, the coupling adds to the polaron's mass, to first order, as α = 0.12 would in a round band. By direction and band, the masses run from about 0.75 to 13 or more, so one mass stands for them only roughly. Another valley at A, 0.08 eV further from the gap, is left out.", "Each band within 0.12 eV of an edge is calculated out to 0.4 Å⁻¹ from it, and interpolated smoothly between the calculated directions. The conductivity mass is from the carriers' mean squared speed in those bands, by Boltzmann's weights. Their kT is set to two fifths of the phonons' energy, so that a parabolic band's current would be carried at that energy.", "For the coupling and the range of masses, a band is taken as a parabola in each direction, which understates α and the polaron's mass where it flattens further out. Where it doesn't reach the phonons' energy, the parabola is fitted where it comes nearest to that, and is rough. In the coupling, a split-off band counts by its Boltzmann factor at 300 K, or is left out if it's over 0.04 eV away and flat in some direction. A polaron's mass is the conductivity mass times the factor that Feynman's whole solution gives for the ellipsoid that best fits its band.", "The lowest vibration at Γ, at 6 cm⁻¹, is too near zero to tell whether the crystal would distort.", "In this method a strain lowers the structure's energy, so it is mechanically unstable, and these values are for it undistorted.", "With so narrow a calculated gap, ε∞ and a light band's mass can be far off, and the polarons' values with them."]}, "run_times": {"this_property": ["r²SCAN+rVV10 finite-difference Γ-point phonons with their ground state (9 atoms, 225 k-points): 64 s on 16 vCPUs (AMD EPYC).", "r²SCAN DFPT permittivity and Born charges with their ground state (9 atoms, 225 k-points, further k-points of its own for the field's response): 65 s on 16 vCPUs (Intel Xeon).", "r²SCAN+rVV10 single point with band energies, 2 runs (9 atoms, 144 k-points): 6 s (bands at 71 k-points) and 17 s (bands at 70 k-points) on 16 vCPUs.", "r²SCAN+rVV10 single point with band energies, 4 runs (9 atoms, 144 k-points): from 25 s to 32 s (both of those: bands at 9 k-points) on 4 vCPUs (Intel Xeon), summing to 1.9 min.", "r²SCAN+rVV10 single point with band energies (9 atoms, 144 k-points, bands at 169 k-points): 56 s on 4 vCPUs (Intel Xeon).", "Together these used 52 vCPU-minutes."]}}